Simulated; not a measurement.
{"formula": "HgNpS2", "space_group": "P-3m1", "property": "band gap", "method": {"name": "HSE06, without phonons or spin–orbit coupling", "program": "dft", "known_error": "We have no test on such magnets, and in our tests on four magnetic dioxides of actinides HSE06 missed the measured gap by 0.3 eV on average."}, "notes": ["The least direct gap is taken within one spin.", "HSE06's band edges were sought on its k-mesh, at points where the ground state's bands lie at or near their edges, and where its own levels pointed to a narrower gap. So a place that symmetry doesn't fix is usually taken from those bands, and is only rough.", "Spin–orbit coupling, which is left out, splits a partly filled f shell, and may change this gap markedly.", "Coordinates of k are in the reciprocal axes of the conventional cell.", "The remaining notes are on the crystal's structure and ground state.", "A partly filled 5f shell has several states in r²SCAN, and a calculation can end in one that is up to 0.1 eV per atom above the lowest, with another gap and another ranking of the magnetic orders.", "The ground state's moments on neptunium are the spins alone, without the orbital moments that spin–orbit coupling brings. The real moments on neptunium, and their order, may be quite different, or they may vanish.", "r²SCAN puts the filled 5f levels of neptunium too high and the empty ones too low, so the real gap may be much wider than r²SCAN's.", "r²SCAN+rVV10 can choose the wrong magnetic order, or give one to a crystal that really has none."], "caution": "Some of these results are doubtful; see the notes after them.", "structure": {"cell": {"a": 4.083, "c": 7.833}, "sites": [["Hg", "1a", 0, 0, 0], ["Np", "1b", 0, 0, 0.5], ["S", "2d", "1/3", "2/3", 0.333]], "relaxed_in": "r²SCAN+rVV10", "starting_structure": "a calculated one from the Alexandria database"}, "values": {"band_gap_eV": 1.08, "gap_type": "indirect", "valence_top_at": "near k = (0.22, 0.22, 0)", "conduction_bottom_at": "M", "least_direct_gap_eV": 1.31, "least_direct_gap_at": "near k = (0.22, 0.22, 0)", "band_gap_with_spin_orbit_eV": null}, "ground_state": {"method": "r²SCAN+rVV10", "program": "dft", "energy_above_hull_meV_per_atom": 178, "band_gap_eV": 0.41, "band_gap_with_spin_orbit_eV": 0.39, "magnetic_order": "ferromagnetic"}, "notes_on_the_results": {"notes": ["Both edges belong to the majority spin.", "HSE06's state is the lower of two that were found with the d or f orbitals filled differently, by 124 meV per atom.", "HSE06 with spin–orbit coupling isn't set up here for magnets. The change that the coupling makes in r²SCAN+rVV10 would leave a gap of 1.06 eV, but what it does to this partly filled shell there needn't hold in HSE06.", "The remaining notes are on the crystal's structure and ground state.", "The crystal's relaxation began in space group C2/m with 4 atoms in the primitive cell, and ended within 0.03 Å of the higher symmetry of space group P-3m1.", "The crystal's strongest bonds, judged by their lengths, formed layers before its relaxation, and now form a three-dimensional network.", "A run with spin–orbit coupling can settle in several states, so it was started both afresh and from the saved density of a run without the coupling. The start from the density gives the values with the coupling, since it ended 142 meV per Np atom below the fresh start, which had no gap, or one under 0.05 eV. These starts can't rule out a still lower state. Each run that read the density was on the DFT code, and its time includes a repeat of the run that saved it."]}, "run_times": {"this_property": ["HSE06 single point with band energies, 2 runs (4 atoms, 75 k-points, bands at 7 k-points, spin-polarised): 66 s to 1.7 min each on 16 vCPUs (Intel Xeon).", "PBEsol+U single point, 2 runs (4 atoms, 36 k-points, spin-polarised): 6 to 34 s each on 4 vCPUs (Intel Xeon).", "PBEsol+U search for the lowest filling of the orbitals (4 atoms, 36 k-points, spin-polarised, light settings): 26 s on 4 vCPUs (Intel Xeon).", "Together these used 49 vCPU-minutes."]}}